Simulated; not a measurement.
{"material": "amorphous SiO₂/largely crystalline HfO₂ with an oxide layer of 50% Nb and 50% Zr, at 10.9×10¹⁴ cations/cm²", "family": "thinner and thicker dipole layers between amorphous silica and largely crystalline hafnia", "design": {"dopant": "Zr", "codopant": "Nb", "share": 50, "cations": 12}, "added_cations_1e14_per_cm2": {"Nb": 5.44, "Zr": 5.44}, "method": "Learned potentials made this structure. NEP89 quenched the two films, and PET-MAD relaxed them, and then, with every mass set to 25 u, melted the middle of the stack at 5000 K, held it at 3200 K for 4.5 ps, cooled it to 1400 K in 9 ps and then to 100 K, and relaxed it. r²SCAN at 500 eV (PAW, Γ point, dipole correction) then relaxed it for up to 12 steps, towards 0.12 eV/Å. Atoms tagged 0 stayed where the potentials put them, and those tagged 2 moved as one body. The undoped stacks' and crystalline oxides' values were calculated beforehand in the DFT code, with the same PAW files. A threshold shift is the vacuum step of a blank, which is the same stack with a layer of HfO₂, less this stack's. The blank's layer has as many cations as this one. What HSE06 adds to the blank is taken from a blank with eight. No cell was tested for whether bonds still join the silica to the hafnia.", "check_against_measurements": "At this dose the method failed its check. With La, Al and Y, mean shifts from the blank were 0.37 V off, where predicting no shift gives 0.29, though the three came out in the measured order. From the stack with no layer, which wasn't the check's zero, they were 0.20 V off. The measured values were interpolated or scaled from other doses, and the other elements and quantities are unchecked at this one. No measured shift was compared for Nb. No measured shift was compared for Zr.", "limits": "There is no silicon channel, gate metal or fixed charge, and the layer was put at the interface by hand. The potentials have no explicit long-range electrostatics. PET-MAD's energies favour large dipoles more than r²SCAN's do, so it probably exaggerates differences between layers. The slab's free faces can set its gap. The melt's height is fixed by an assumed volume for each oxide, which the added thickness mostly repeats.", "note": "This is one small glass. Its step scatters from glass to glass by 0.6 to 1.2 V, depending on the layer, so only the mean of many is a prediction. A state's shares are as the DFT code divides it among the atoms, and another division would give other shares.", "zero_of_the_shifts": "The blank only adds HfO₂ to HfO₂, which should shift nothing, yet its vacuum step lies 0.41 ± 0.05 V from that of the stack with no layer, for an unknown cause. So the zero of these shifts is unsure by about that much, and those from the blank were mostly more negative than the measured ones. This layer's mean shift is negative from the blank and positive from the stack with no layer, so the calculation doesn't show which way it moves a threshold.", "threshold_shift_of_all_cells_V": {"mean": -0.252, "standard_error": 0.07, "cells": 127, "mean_from_the_stack_with_no_layer": 0.148}, "r2SCAN": {"vacuum_step_hafnia_less_silica_eV": -1.602, "slab_gap_eV": 3.186, "highest_filled_state_shares": {"O": 0.95, "Si": 0.0, "Hf": 0.05, "Zr": 0.0, "Nb": 0.0}, "lowest_empty_state_shares": {"O": 0.34, "Si": 0.01, "Hf": 0.02, "Zr": 0.03, "Nb": 0.6}, "threshold_shift_V": -0.191, "largest_force_left_eV_per_angstrom": 0.22, "dopants": {"Nb": {"effective_coordination_number": 4.53, "oxygen_bond_angstrom": 1.914, "share_of_its_oxygens_on_Si": 0.15, "share_of_its_oxygens_on_Hf": 0.5}, "Zr": {"effective_coordination_number": 4.9, "oxygen_bond_angstrom": 2.065, "share_of_its_oxygens_on_Si": 0.23, "share_of_its_oxygens_on_Hf": 0.55}}, "Si_O_Si_bridges": 42, "oxygens_on_one_Si": 12, "O_O_bonds": 0}, "structure_from_the_learned_potentials": {"cell_angstrom": [10.5, 10.5, 31.0], "elements": "O O O O O O Si Si Si O O O Si O Si Si Si Si O O O O O Si O O O Si O O Si O O O Si O O O Si O O Si O O O O O Si Si O Si O O O O O Si O O Si O Si O Si Si Si O O Si O O O O Hf Hf O Hf Hf O O Hf O O O Hf O O O O O O O Hf O Hf O O O O O Hf Hf O O O Hf Hf Hf O Hf O Hf O O O Hf O Hf O O O O O Hf O O O O O Hf O O Hf O Hf O O O Hf O O Hf Hf O O O O Zr O O Nb O Nb Zr O O O O O O Nb O Nb Zr Zr O Nb O O O O O O Nb Zr O Zr O O O O O O", "tags": "110011000000110100011000011101011011011011000001000010111000010101010111122221121222212121222121212221222112111121121212212111122212111111112212111111111111111111111111111111111111111", "positions_angstrom": [[3.1, 5.371, 10.713], [6.335, 2.678, 14.294], [2.245, 6.961, 6.006], [9.739, 0.756, 5.22], [0.674, 1.144, 11.025], [7.202, 9.802, 9.996], [4.377, 3.445, 6.788], [8.325, 4.834, 6.568], [2.793, 5.748, 6.935], [3.972, 4.904, 6.155], [1.731, 2.239, 8.858], [9.006, 8.667, 5.547], [5.345, 1.168, 11.812], [4.449, 0.922, 13.216], [6.05, 4.673, 8.796], [7.998, 0.249, 11.057], [5.438, 9.182, 6.624], [8.047, 7.608, 6.344], [8.058, 1.578, 6.99], [1.923, 3.233, 11.292], [3.509, 7.861, 10.576], [2.16, 9.079, 7.757], [0.265, 2.458, 6.796], [9.608, 6.411, 8.579], [4.755, 3.789, 8.348], [7.228, 3.933, 9.694], [2.293, 7.07, 12.87], [0.388, 10.096, 11.264], [3.973, 8.956, 5.949], [0.608, 5.308, 11.865], [6.451, 1.424, 6.868], [8.308, 1.518, 10.11], [2.751, 4.586, 13.35], [10.213, 9.863, 7.427], [9.782, 6.196, 11.708], [10.033, 3.343, 9.962], [1.187, 9.284, 5.349], [5.434, 5.963, 9.604], [7.727, 10.039, 15.641], [9.506, 5.06, 7.681], [9.327, 6.165, 10.156], [2.114, 4.739, 11.822], [5.422, 9.258, 8.267], [1.712, 4.614, 7.406], [3.032, 2.526, 6.674], [6.487, 8.022, 6.218], [5.645, 2.652, 6.156], [3.861, 6.451, 9.786], [9.346, 2.083, 6.13], [3.34, 6.514, 8.247], [2.411, 8.58, 6.221], [6.914, 4.845, 7.415], [6.863, 0.671, 12.164], [8.411, 7.38, 7.953], [0.403, 9.348, 9.863], [9.316, 10.128, 11.766], [0.925, 2.512, 10.256], [0.404, 7.352, 8.35], [8.251, 6.157, 5.631], [1.647, 2.975, 7.429], [6.047, 0.08, 6.064], [2.833, 8.292, 12.018], [5.942, 1.275, 8.401], [8.45, 3.102, 10.394], [10.173, 9.781, 5.806], [5.851, 10.404, 9.298], [8.738, 3.546, 5.646], [4.845, 0.31, 10.529], [0.667, 8.96, 8.371], [8.297, 3.302, 11.972], [1.69, 9.474, 12.034], [5.076, 2.747, 11.733], [7.277, 1.409, 18.635], [2.032, 4.517, 24.248], [9.029, 4.511, 24.254], [0.28, 0.376, 23.956], [0.285, 7.1, 25.349], [7.255, 3.362, 21.712], [5.528, 9.777, 22.095], [7.283, 5.626, 23.969], [6.153, 8.36, 18.272], [7.283, 0.377, 23.963], [5.534, 5.957, 25.78], [0.264, 3.097, 23.765], [3.781, 1.848, 25.349], [0.134, 2.965, 20.105], [2.03, 0.708, 25.766], [4.416, 6.856, 21.47], [5.529, 3.145, 25.734], [2.139, 4.274, 21.994], [2.04, 8.4, 25.712], [3.799, 8.35, 23.761], [0.276, 1.849, 25.348], [5.646, 5.038, 13.609], [3.79, 7.103, 25.349], [8.887, 3.577, 17.444], [9.036, 8.398, 25.726], [3.913, 6.33, 18.755], [2.036, 5.961, 25.772], [2.023, 3.147, 25.715], [5.535, 9.762, 24.245], [0.334, 8.663, 21.468], [9.032, 0.702, 25.774], [3.784, 0.377, 23.954], [5.54, 8.399, 25.724], [7.34, 10.346, 21.428], [2.238, 6.161, 14.697], [5.535, 4.512, 24.257], [2.21, 8.391, 20.036], [5.16, 5.671, 20.164], [2.029, 9.504, 22.195], [3.783, 2.98, 21.629], [5.526, 0.702, 25.772], [2.712, 1.519, 20.906], [3.571, 2.589, 15.326], [7.279, 1.849, 25.356], [0.375, 6.717, 21.531], [9.031, 9.762, 24.247], [5.513, 4.419, 22.023], [9.038, 5.955, 25.778], [3.789, 3.098, 23.768], [0.884, 5.485, 19.143], [3.787, 5.624, 23.964], [9.202, 9.843, 18.59], [4.534, 8.837, 17.145], [4.668, 8.946, 19.599], [9.003, 4.395, 22.01], [9.022, 3.146, 25.732], [7.277, 3.095, 23.771], [2.033, 9.766, 24.241], [10.207, 8.862, 17.221], [0.281, 5.623, 23.963], [5.609, 2.444, 18.825], [7.336, 3.963, 19.727], [0.386, 4.826, 21.199], [4.035, 3.91, 19.779], [9.004, 9.526, 22.112], [5.589, 2.059, 20.948], [7.359, 5.235, 17.539], [4.443, 1.383, 17.657], [0.279, 8.348, 23.763], [7.287, 7.102, 25.356], [8.82, 2.554, 19.224], [7.289, 8.347, 23.766], [9.933, 1.231, 18.106], [5.756, 4.05, 17.663], [4.105, 8.858, 12.927], [9.207, 7.432, 14.111], [6.697, 6.567, 19.208], [6.297, 6.881, 16.804], [4.455, 9.918, 14.4], [8.784, 9.254, 14.754], [9.68, 2.293, 16.141], [7.721, 3.965, 13.72], [0.055, 10.365, 20.12], [8.345, 1.031, 15.816], [6.191, 10.087, 15.077], [8.215, 1.674, 21.145], [0.918, 1.723, 15.934], [1.943, 7.422, 17.402], [2.849, 1.576, 16.63], [4.07, 7.02, 15.021], [5.894, 6.452, 14.916], [4.595, 3.258, 13.636], [2.598, 4.893, 18.207], [10.009, 7.687, 12.316], [0.072, 7.191, 18.044], [9.837, 8.025, 19.558], [0.353, 6.772, 14.996], [7.573, 9.426, 17.167], [7.462, 9.397, 19.71], [7.446, 5.192, 15.468], [2.157, 2.724, 18.097], [3.037, 8.726, 18.323], [1.322, 1.339, 19.544], [3.05, 10.397, 15.432], [3.815, 8.693, 21.52], [6.937, 7.584, 14.03], [9.164, 6.255, 17.405], [2.234, 10.455, 18.114], [2.353, 4.942, 16.307], [9.437, 3.359, 14.688], [8.678, 5.742, 12.853]]}, "structure_after_r2SCAN": {"cell_angstrom": [10.5, 10.5, 31.0], "elements": "O O O O O O Si Si Si O O O Si O Si Si Si Si O O O O O Si O O O Si O O Si O O O Si O O O Si O O Si O O O O O Si Si O Si O O O O O Si O O Si O Si O Si Si Si O O Si O O O O Hf Hf O Hf Hf O O Hf O O O Hf O O O O O O O Hf O Hf O O O O O Hf Hf O O O Hf Hf Hf O Hf O Hf O O O Hf O Hf O O O O O Hf O O O O O Hf O O Hf O Hf O O O Hf O O Hf Hf O O O O Zr O O Nb O Nb Zr O O O O O O Nb O Nb Zr Zr O Nb O O O O O O Nb Zr O Zr O O O O O O", "tags": "110011000000110100011000011101011011011011000001000010111000010101010111122221121222212121222121212221222112111121121212212111122212111111112212111111111111111111111111111111111111111", "positions_angstrom": [[3.298, 5.407, 10.713], [6.518, 2.896, 14.458], [2.245, 6.961, 6.006], [9.739, 0.756, 5.22], [0.682, 1.201, 11.052], [7.237, 9.816, 9.972], [4.377, 3.445, 6.788], [8.325, 4.834, 6.568], [2.793, 5.748, 6.935], [3.972, 4.904, 6.155], [1.731, 2.239, 8.858], [9.006, 8.667, 5.547], [5.426, 1.127, 11.924], [4.702, 0.954, 13.411], [6.05, 4.673, 8.796], [8.051, 0.244, 11.036], [5.438, 9.182, 6.624], [8.047, 7.608, 6.344], [8.058, 1.578, 6.99], [1.982, 3.286, 11.252], [3.61, 7.944, 10.483], [2.16, 9.079, 7.757], [0.265, 2.458, 6.796], [9.608, 6.411, 8.579], [4.755, 3.789, 8.348], [7.231, 3.933, 9.7], [2.552, 7.249, 12.834], [0.434, 10.14, 11.248], [3.973, 8.956, 5.949], [0.824, 5.488, 11.72], [6.451, 1.424, 6.868], [8.366, 1.524, 10.099], [2.894, 4.678, 13.289], [10.213, 9.863, 7.427], [9.937, 6.284, 11.664], [10.049, 3.396, 10.01], [1.187, 9.284, 5.349], [5.511, 6.023, 9.54], [7.944, 10.009, 15.643], [9.506, 5.06, 7.681], [9.357, 6.216, 10.162], [2.26, 4.78, 11.757], [5.422, 9.258, 8.267], [1.712, 4.614, 7.406], [3.032, 2.526, 6.674], [6.487, 8.022, 6.218], [5.645, 2.652, 6.156], [3.951, 6.514, 9.744], [9.346, 2.083, 6.13], [3.34, 6.514, 8.247], [2.411, 8.58, 6.221], [6.914, 4.845, 7.415], [6.968, 0.658, 12.181], [8.411, 7.38, 7.953], [0.421, 9.39, 9.851], [9.368, 10.127, 11.752], [0.945, 2.554, 10.259], [0.404, 7.352, 8.35], [8.251, 6.157, 5.631], [1.647, 2.975, 7.429], [6.047, 0.08, 6.064], [3.01, 8.474, 11.922], [5.942, 1.275, 8.401], [8.457, 3.108, 10.396], [10.173, 9.781, 5.806], [5.861, 10.41, 9.309], [8.738, 3.546, 5.646], [4.913, 0.339, 10.584], [0.667, 8.96, 8.371], [8.26, 3.28, 11.98], [1.779, 9.552, 11.954], [5.18, 2.73, 11.822], [7.424, 1.732, 18.565], [2.296, 4.795, 24.222], [9.293, 4.789, 24.228], [0.544, 0.653, 23.931], [0.549, 7.378, 25.324], [7.526, 3.595, 21.693], [5.754, 10.045, 22.073], [7.547, 5.904, 23.944], [6.348, 8.589, 18.254], [7.547, 0.655, 23.938], [5.798, 6.234, 25.755], [0.528, 3.375, 23.74], [4.045, 2.125, 25.324], [0.292, 3.236, 20.057], [2.294, 0.985, 25.741], [4.872, 7.144, 21.391], [5.793, 3.423, 25.708], [2.414, 4.536, 21.999], [2.304, 8.678, 25.687], [4.063, 8.627, 23.735], [0.54, 2.126, 25.323], [5.712, 5.199, 13.752], [4.054, 7.38, 25.323], [9.041, 3.746, 17.295], [9.3, 8.676, 25.701], [4.363, 6.649, 18.734], [2.3, 6.238, 25.747], [2.288, 3.425, 25.69], [5.799, 10.04, 24.219], [0.587, 8.899, 21.506], [9.296, 0.98, 25.748], [4.049, 0.655, 23.929], [5.804, 8.676, 25.698], [7.575, 10.601, 21.434], [2.56, 6.31, 14.568], [5.799, 4.789, 24.231], [2.436, 8.539, 20.0], [5.592, 5.898, 20.13], [2.311, 9.758, 22.153], [4.051, 3.272, 21.601], [5.791, 0.98, 25.746], [2.947, 1.867, 20.82], [3.608, 2.721, 15.26], [7.543, 2.126, 25.33], [0.713, 6.94, 21.525], [9.295, 10.039, 24.221], [5.791, 4.675, 22.008], [9.302, 6.233, 25.752], [4.053, 3.376, 23.742], [1.267, 5.662, 19.205], [4.051, 5.902, 23.939], [9.473, 10.003, 18.668], [4.723, 9.044, 17.115], [4.838, 9.274, 19.543], [9.254, 4.659, 22.017], [9.287, 3.423, 25.706], [7.541, 3.373, 23.745], [2.297, 10.044, 24.215], [10.593, 8.998, 17.42], [0.546, 5.901, 23.938], [5.782, 2.735, 18.764], [7.56, 4.274, 19.755], [0.655, 5.041, 21.219], [4.322, 4.233, 19.728], [9.266, 9.812, 22.096], [5.814, 2.332, 20.914], [7.646, 5.548, 17.367], [4.656, 1.648, 17.591], [0.543, 8.626, 23.738], [7.552, 7.38, 25.33], [8.976, 2.842, 19.121], [7.553, 8.624, 23.74], [10.074, 1.424, 18.112], [6.084, 4.347, 17.606], [4.254, 9.142, 12.741], [9.4, 7.237, 14.213], [7.048, 6.833, 19.073], [6.567, 7.172, 16.644], [4.603, 9.755, 14.505], [8.984, 9.01, 14.973], [9.833, 2.336, 16.085], [7.943, 4.05, 13.724], [0.378, 10.58, 20.109], [8.598, 0.999, 15.645], [6.418, 9.975, 15.064], [8.438, 1.913, 21.062], [1.067, 1.812, 15.952], [2.213, 7.46, 17.512], [3.02, 1.722, 16.625], [4.359, 7.652, 14.836], [6.109, 6.75, 14.747], [4.77, 3.301, 13.688], [3.027, 5.27, 18.12], [10.125, 7.713, 12.4], [0.376, 7.33, 18.322], [9.968, 8.219, 19.723], [0.674, 6.623, 14.936], [7.832, 9.612, 17.243], [7.648, 9.667, 19.728], [7.945, 5.657, 15.272], [2.37, 3.001, 18.01], [3.236, 8.963, 18.307], [1.515, 1.662, 19.512], [3.252, 10.513, 15.452], [4.094, 8.923, 21.49], [7.116, 7.673, 13.663], [9.526, 6.394, 17.574], [2.444, 10.693, 18.114], [3.194, 5.3, 16.208], [9.639, 3.391, 14.612], [8.899, 5.69, 12.784]]}, "run_times": ["melt and quench of 2 cells with the learned potential PET-MAD, 64 runs (183 atoms): 2,606 to 5,944 s each on 4 vCPUs (AMD EPYC, Intel Xeon).", "r²SCAN relaxation, 127 runs (183 atoms): 111 to 763 s each on 16 vCPUs (AMD EPYC, Intel Xeon).", "HSE06 single point, 4 runs (183 atoms): 611 to 882 s each on 16 vCPUs (AMD EPYC, Intel Xeon)."]}